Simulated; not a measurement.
{"formula": "La2Tc2O9", "space_group": "P-1", "property": "band gap", "method": {"name": "HSE06, without phonons or spin–orbit coupling", "program": "dft", "known_error": "In our one test on a magnet of a 4d or 5d metal HSE06's gap was about 2 eV wider than the measured one, and in 44 magnetic insulators of 3d metals it missed by 0.7 eV on average."}, "notes": ["Whether the gap is direct is judged in the zone of the magnetic cell, which is twice as large as the crystal's primitive cell and folds its bands.", "An atomic sphere holds only a third to three quarters of a 4d or 5d ion's spin.", "The remaining notes are on the crystal's structure and ground state.", "r²SCAN can choose the wrong magnetic order, or give one to a crystal that really has none."], "caution": "Some of these results are doubtful; see the notes after them.", "structure": {"cell": {"a": 6.993, "b": 7.294, "c": 7.213, "alpha": 72.15, "beta": 83.97, "gamma": 84.84}, "sites": [["La", "2i", 0.1212, 0.4147, 0.2581], ["La", "2i", 0.3523, 0.8392, 0.7367], ["Tc", "2i", 0.2207, 0.9357, 0.275], ["Tc", "2i", 0.3463, 0.3493, 0.7999], ["O", "2i", 0.0035, 0.0847, 0.238], ["O", "2i", 0.1559, 0.7447, 0.4841], ["O", "2i", 0.1547, 0.3576, 0.6517], ["O", "2i", 0.1818, 0.5458, 0.9017], ["O", "2i", 0.2345, 0.8347, 0.0828], ["O", "2i", 0.307, 0.0897, 0.414], ["O", "2i", 0.3479, 0.2056, 0.0543], ["O", "2i", 0.4707, 0.4734, 0.2787], ["O", "2i", 0.4914, 0.1536, 0.7103]], "relaxed_in": "r²SCAN", "starting_structure": "a guess, made by putting other elements into another crystal's structure, and relaxing or resizing it with learned potentials"}, "values": {"band_gap_eV": 1.01, "gap_type": "direct", "least_direct_gap_eV": 1.01, "sizes_of_the_largest_moments_within_atomic_spheres_μB": {"Tc": 0.6}}, "ground_state": {"method": "r²SCAN", "program": "dft", "energy_above_hull_meV_per_atom": 0, "band_gap_eV": 0.26, "magnetic_order": "antiferromagnetic"}, "notes_on_the_results": {"notes": ["HSE06 can hold up moments and open a false gap in a compound of a 4d or 5d metal that is really a metal, as many ruthenates and molybdates are."]}, "run_times": {"this_property": ["HSE06 single point with band energies, 2 runs (52 atoms, 12 k-points, spin-polarised): 1.7 min (bands at 7 k-points) and 3.7 min (bands at 8 k-points) on 32 vCPUs (Intel Xeon)."]}}